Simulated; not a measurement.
{"formula": "SrAuF6", "space_group": "P-1", "property": "phonon spectrum", "method": {"name": "harmonic phonons by finite displacements in r²SCAN", "program": "The DFT code for the forces and phonopy 4.13 for the interpolation, with our own scripts for the force constants and sums", "known_error": "In our tests of r²SCAN on magnetic insulators, mostly with a U, the highest optical frequency at Γ, without any longitudinal shift, was typically 1% from the measured one and at worst 35% (17 crystals), and the entropy, which lacks the spins' part, up to 22% too low (4)."}, "notes": ["The force constants are from frozen waves at 8 distinct wavevectors, on a superlattice that is at least 8 Å across.", "The LO–TO splitting is from Born charges and ε∞ found by perturbation theory with PBEsol+U, on the crystal as relaxed in PBEsol+U, with a U of 2.5 eV on Au, so the longitudinal modes and the highest frequency are less sure than the rest.", "The optical frequencies at Γ are without the shift of the longitudinal modes.", "The sums over the modes are given whether or not the crystal survives to each temperature, and leave out anharmonicity, thermal expansion and the spins' part.", "An instability between the calculated wavevectors could be missed, as could a weak one to a uniform strain.", "The Debye temperature is that of a Debye spectrum with the same mean frequency, and can lie far from the usual one, which rests on the sound waves.", "The dispersion's lines are in the reciprocal axes of the conventional cell, and run from Γ up to the wave that doubles the primitive cell. A point with * is interpolated, which is least sure for the lowest branches, and can make a real mode imaginary. At ζ = 0 the longitudinal modes have their shift for that direction. On a superlattice under 10 Å across, a low mode with * can be off by half or more, as one was in our test of HfVGe. Here the interpolation may well make the lowest modes too soft.", "Wavevectors q are in the reciprocal axes of the conventional cell.", "The values leave out spin–orbit coupling.", "The remaining notes are on the crystal's structure and ground state.", "r²SCAN can choose the wrong magnetic order, or give one to a crystal that really has none."], "caution": "Some of these results are doubtful; see the notes after them.", "values": {"has_imaginary_modes": false, "highest_frequency_cm-1": 629, "optical_frequencies_at_gamma_cm-1": [80, 96, 117, 123, 132, 175, 189, 209, 222, 231, 241, 261, 267, 276, 286, 367, 385, 475, 564, 570, 580], "highest_longitudinal_frequency_at_gamma_cm-1": 628, "frequencies_at_zone_boundary_cm-1": {"q = (1/2, 0, 0)": [48, 77, 81, 89, 110, 111, 129, 130, 155, 187, 202, 211, 245, 247, 248, 264, 291, 299, 350, 416, 467, 561, 579, 603], "q = (0, 1/2, 1/2)": [51, 63, 71, 86, 90, 104, 123, 129, 177, 181, 194, 212, 240, 244, 262, 266, 288, 300, 368, 392, 449, 559, 599, 613], "q = (1/2, 0, 1/2)": [51, 66, 80, 85, 97, 100, 136, 155, 168, 179, 204, 220, 239, 251, 258, 259, 290, 300, 374, 379, 451, 559, 593, 627], "q = (1/2, 1/2, 1/2)": [53, 70, 74, 77, 85, 116, 136, 142, 155, 170, 210, 220, 233, 239, 250, 261, 290, 309, 348, 413, 481, 560, 571, 610], "q = (0, 0, 1/2)": [57, 58, 66, 80, 97, 124, 131, 133, 176, 195, 200, 219, 233, 237, 267, 267, 283, 295, 345, 426, 463, 559, 564, 616], "q = (0, 1/2, 0)": [59, 69, 72, 83, 95, 96, 113, 132, 178, 195, 207, 218, 235, 242, 255, 273, 290, 299, 337, 423, 463, 560, 579, 615], "q = (1/2, 1/2, 0)": [65, 74, 79, 86, 94, 108, 121, 149, 168, 180, 205, 210, 218, 230, 253, 264, 296, 318, 375, 386, 487, 569, 570, 586]}, "dispersion_cm-1": {"(ζ, 0, 0)": {"ζ = 0": [0, 0, 0, 89, 111, 117, 124, 132, 175, 189, 217, 222, 231, 241, 261, 268, 277, 287, 385, 401, 475, 569, 570, 580], "ζ = 1/8*": [17, 29, 39, 88, 107, 123, 126, 132, 176, 183, 211, 226, 234, 237, 252, 276, 280, 287, 380, 403, 474, 563, 579, 582], "ζ = 1/4*": [32, 54, 71, 85, 100, 125, 129, 142, 166, 177, 206, 218, 230, 246, 249, 272, 287, 293, 369, 408, 471, 560, 580, 593], "ζ = 3/8*": [43, 71, 81, 87, 101, 121, 128, 139, 155, 184, 203, 211, 235, 247, 255, 265, 290, 297, 356, 413, 468, 561, 579, 600], "ζ = 1/2": [48, 77, 81, 89, 110, 111, 129, 130, 155, 187, 202, 211, 245, 247, 248, 264, 291, 299, 350, 416, 467, 561, 579, 603]}, "(0, ζ, 0)": {"ζ = 0": [0, 0, 0, 81, 106, 117, 132, 141, 180, 189, 211, 222, 231, 241, 261, 267, 277, 292, 381, 385, 475, 570, 573, 585], "ζ = 1/8*": [18, 22, 32, 80, 105, 116, 127, 140, 182, 190, 211, 218, 230, 244, 258, 268, 282, 292, 366, 399, 473, 567, 577, 589], "ζ = 1/4*": [36, 43, 60, 78, 101, 108, 123, 136, 184, 192, 208, 216, 230, 248, 253, 270, 288, 293, 352, 412, 468, 563, 579, 601], "ζ = 3/8*": [51, 61, 74, 82, 94, 98, 119, 133, 180, 194, 207, 218, 232, 246, 253, 272, 290, 297, 341, 420, 465, 561, 579, 611], "ζ = 1/2": [59, 69, 72, 83, 95, 96, 113, 132, 178, 195, 207, 218, 235, 242, 255, 273, 290, 299, 337, 423, 463, 560, 579, 615]}, "(0, 0, ζ)": {"ζ = 0": [0, 0, 0, 92, 97, 117, 132, 141, 175, 189, 209, 222, 231, 241, 261, 273, 279, 286, 385, 387, 475, 564, 570, 590], "ζ = 1/8*": [18, 19, 33, 91, 95, 119, 131, 141, 176, 186, 210, 224, 230, 238, 261, 274, 279, 287, 371, 401, 473, 564, 568, 595], "ζ = 1/4*": [35, 37, 62, 86, 90, 122, 129, 140, 180, 181, 210, 225, 230, 236, 262, 274, 280, 290, 358, 414, 469, 563, 564, 605], "ζ = 3/8*": [49, 50, 75, 83, 87, 124, 130, 136, 177, 187, 207, 221, 232, 236, 264, 271, 282, 293, 348, 423, 465, 560, 564, 613], "ζ = 1/2": [57, 58, 66, 80, 97, 124, 131, 133, 176, 195, 200, 219, 233, 237, 267, 267, 283, 295, 345, 426, 463, 559, 564, 616]}}, "density_of_states": {"bin_width_cm-1": 40, "percent_of_modes": [1, 11, 12, 10, 8, 13, 12, 8, 3, 3, 3, 4, 0, 2, 7, 3]}, "mean_frequency_cm-1": 253, "mean_frequency_by_element_cm-1": {"Sr": 105, "Au": 169, "F": 292}, "debye_temperature_of_the_mean_frequency_K": 486, "widest_gap_cm-1": 60, "branch_groups": [{"branches": 18, "range_cm-1": [0, 318], "kinetic_energy_percent": {"F": 69, "Sr": 17, "Au": 14}}, {"branches": 2, "range_cm-1": [337, 426], "kinetic_energy_percent": {"F": 94}}, {"branches": 1, "range_cm-1": [449, 487], "kinetic_energy_percent": {"F": 100}}, {"branches": 3, "range_cm-1": [547, 629], "kinetic_energy_percent": {"F": 89, "Au": 11}}], "zero_point_energy_meV_per_atom": 47.1, "vibrational_free_energy_meV_per_atom": {"50 K": 47, "100 K": 43, "200 K": 28, "298 K": 4, "600 K": -110, "1000 K": -319}, "vibrational_entropy_J_per_K_mol_atoms": {"50 K": 3.1, "100 K": 9.0, "200 K": 19.6, "298 K": 27.7, "600 K": 43.7, "1000 K": 56.1}, "isochoric_heat_capacity_J_per_K_mol_atoms": {"50 K": 5.5, "100 K": 11.9, "200 K": 18.6, "298 K": 21.4, "600 K": 23.9, "1000 K": 24.6}, "isochoric_specific_heat_at_298_K_J_per_g_K": 0.43, "mean_on_site_force_constant_N_per_m": {"Sr": 66, "Au": 681, "F": 122}, "rms_displacement_along_one_axis_at_298_K_Å": null, "rms_displacement_along_one_axis_at_0_K_Å": null, "rms_displacement_by_axis_at_298_K_Å": null}, "structure": {"cell": {"a": 4.472, "b": 4.907, "c": 6.113, "alpha": 99.79, "beta": 126.64, "gamma": 83.08}, "sites": [["Sr", "1a", 0, 0, 0], ["Au", "1g", 0, 0.5, 0.5], ["F", "2i", 0.1182, 0.5643, 0.2559], ["F", "2i", 0.2822, 0.1548, 0.5415], ["F", "2i", 0.4178, 0.7561, 0.8646]], "relaxed_in": "r²SCAN", "starting_structure": "a calculated one from the Open Quantum Materials Database"}, "ground_state": {"method": "r²SCAN", "program": "dft", "energy_above_hull_meV_per_atom": 26, "magnetic_order": "antiferromagnetic"}, "notes_on_the_results": {"notes": ["No mode is imaginary at the wavevectors that were calculated. Between them the interpolation dips to 21i cm⁻¹ in a few modes, which is probably its own error. Calculated directly at q = (1/6, −1/6, 0), where it gave 19i, the lowest mode is 36 cm⁻¹.", "The zone's boundary is listed only where a wave doubles the cell. The softest mode there has 57% of its kinetic energy on Au, 24% on F and 19% on Sr, and moves the atoms mostly along c.", "The displacements are unsettled and may be far off, and the sums at 50 to 200 K are less sure than the rest, since they rest on the longest waves, which the interpolation makes too soft.", "The forces are those of its calculated antiferromagnetic order at 0 K.", "The remaining notes are on the crystal's structure and ground state.", "The crystal's relaxation moved far from the starting structure.", "Without a U, the gap in r²SCAN of a compound with moments on an open d shell can be several times too narrow."]}, "run_times": {"this_property": ["r²SCAN single point, 137 runs (spin-polarised): from 12 s (16 atoms, 144 k-points) to 1.8 min (96 atoms, 20 k-points) on 16 vCPUs (AMD EPYC), summing to 75 min.", "PBEsol+U single point, 4 runs (16 atoms, spin-polarised): from 7 s (24 k-points, light settings) to 11 s (40 k-points) on 4 vCPUs (AMD EPYC), summing to 37 s.", "PBEsol+U single point, 2 runs (16 atoms, spin-polarised): 19 s (168 k-points) and 25 s (192 k-points) on 16 vCPUs (AMD EPYC).", "PBEsol+U search for the lowest filling of the orbitals, 2 runs (16 atoms, spin-polarised, light settings): 4 s (18 k-points) and 6 s (12 k-points) on 4 vCPUs (AMD EPYC).", "PBEsol+U relaxation, 2 runs (16 atoms, spin-polarised): 15 s (100 k-points, 2 steps) and 40 s (96 k-points, 14 steps) on 16 vCPUs (AMD EPYC).", "PBEsol+U single point with band energies, 3 runs (16 atoms, 168 k-points, spin-polarised): from 20 s (bands at 15 k-points) to 39 s (bands at 320 k-points) on 16 vCPUs (AMD EPYC), summing to 87 s.", "PBEsol+U DFPT permittivity and Born charges with their ground state (16 atoms, 105 k-points, further k-points of its own for the field's response, spin-polarised): 2.2 min on 16 vCPUs (AMD EPYC).", "phonopy, phonon spectrum and thermal properties from given force constants (8 atoms): 4 s on 4 vCPUs (AMD EPYC).", "phonopy, phonon density of states from given force constants (8 atoms): 3 s on 4 vCPUs (AMD EPYC).", "phonopy, phonon dispersion from given force constants (8 atoms): 1 s on 4 vCPUs (AMD EPYC).", "Together these used 22 vCPU-hours."]}}